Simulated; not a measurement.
{"formula": "K3Fe5(PO4)6", "space_group": "C2/c", "property": "magnetic ordering temperature, exchange couplings and magnons", "method": {"name": "r²SCAN+U (U = 2.5 eV on Fe) fit to collinear orders' energies, with a classical Monte Carlo", "program": "The DFT code and UppASD 6.0.2", "known_error": "On oxides and fluorides with a U it was mostly too low, and came within a quarter of the measured ordering temperature for 7 of 9 in our first test but only 1 of 11 in a second, where it gave 0.1 to 2 times the measured one, and it was far too high for a ferromagnetic iodide."}, "notes": ["These values belong to the calculated collinear order, which may well not be the real one, and another order would have others.", "The couplings are from the energies of collinear orders, with the relaxed crystal held. 42 runs were made, in cells of up to 152 atoms. The k-meshes have 8 to 10 points.", "The model leaves out anisotropy, which can hold a collinear order against a small gain.", "The Curie–Weiss temperature is much rougher than an ordering temperature, and can have the wrong sign where couplings compete.", "A coupling's neighbours are the number of such pairs that an atom of its first site has, on average.", "With the same couplings, quantum spins S would have mean-field and Curie–Weiss temperatures (S + 1)/S times as large as these classical ones.", "With a U the couplings and magnons may still be too strong. Classical spins order too low, which can hide that in the temperature.", "An element's sites are numbered as they come in the structure.", "The remaining notes are on the crystal's structure and ground state.", "In our tests on oxides, the gap in r²SCAN with a U missed measured ones by 0.5 eV on average, and was about as often too wide as too narrow.", "r²SCAN+U can choose the wrong magnetic order, or give one to a crystal that really has none."], "caution": "Some of these results are doubtful; see the notes after them.", "values": {"neel_temperature_K": null, "mean_field_temperature_K": null, "curie_weiss_temperature_K": -154, "model_keeps_the_order": false, "magnon_bandwidth_meV": null, "mean_spins_with_what_they_induce_μB": {"Fe1": 5.0, "Fe2": 5.0, "Fe3": 5.0, "Fe4": 5.0}, "chief_couplings": [{"pair": "Fe1–Fe2", "distance_Å": 3.6, "neighbours": 2, "spins": "75% opposed", "J_meV": -10.4}, {"pair": "Fe1–Fe2", "distance_Å": 5.82, "neighbours": 2, "spins": "25% opposed", "J_meV": -0.28}, {"pair": "Fe1–Fe3", "distance_Å": 3.65, "neighbours": 2, "spins": "75% opposed", "J_meV": -11.1}, {"pair": "Fe1–Fe3", "distance_Å": 5.87, "neighbours": 2, "spins": "25% opposed", "J_meV": -0.39}, {"pair": "Fe4–Fe4", "distance_Å": 4.76, "neighbours": 1, "spins": "parallel", "J_meV": -0.38}, {"pair": "Fe4–Fe4", "distance_Å": 4.82, "neighbours": 1, "spins": "opposed", "J_meV": -0.7}, {"pair": "Fe4–Fe4", "distance_Å": 4.89, "neighbours": 1, "spins": "opposed", "J_meV": -1.5}, {"pair": "Fe4–Fe4", "distance_Å": 4.93, "neighbours": 1, "spins": "parallel", "J_meV": -1.4}, {"pair": "Fe4–Fe4", "distance_Å": 6.2, "neighbours": 2, "spins": "opposed", "J_meV": -6.4}, {"pair": "Fe4–Fe4", "distance_Å": 6.48, "neighbours": 2, "spins": "opposed", "J_meV": -4.2}, {"pair": "Fe2–Fe3", "distance_Å": 4.89, "neighbours": 2, "spins": "half opposed", "J_meV": -1.8}, {"pair": "Fe2–Fe3", "distance_Å": 5.37, "neighbours": 2, "spins": "half opposed", "J_meV": -2.7}, {"pair": "Fe2–Fe4", "distance_Å": 5.08, "neighbours": 2, "spins": "half opposed", "J_meV": -0.5}, {"pair": "Fe3–Fe4", "distance_Å": 5.81, "neighbours": 2, "spins": "half opposed", "J_meV": -1.1}, {"pair": "Fe1–Fe1", "distance_Å": 6.27, "neighbours": 2, "spins": "half opposed", "J_meV": -2.2}, {"pair": "Fe1–Fe1", "distance_Å": 6.27, "neighbours": 2, "spins": "half opposed", "J_meV": -2.0}, {"pair": "Fe1–Fe4", "distance_Å": 6.28, "neighbours": 2, "spins": "75% opposed", "J_meV": -4.0}, {"pair": "Fe2–Fe2", "distance_Å": 6.48, "neighbours": 2, "spins": "opposed", "J_meV": -2.8}, {"pair": "Fe2–Fe2", "distance_Å": 7.21, "neighbours": 2, "spins": "half opposed", "J_meV": -0.28}, {"pair": "Fe3–Fe3", "distance_Å": 6.48, "neighbours": 2, "spins": "opposed", "J_meV": -2.6}, {"pair": "Fe3–Fe3", "distance_Å": 7.31, "neighbours": 2, "spins": "half opposed", "J_meV": -0.17}]}, "structure": {"cell": {"a": 6.484, "b": 31.124, "c": 10.731, "beta": 90.14}, "sites": [["K", "4e", 0, 0.5596, 0.25], ["K", "8f", 0.1479, 0.1382, 0.5133], ["Fe", "4c", 0.25, 0.25, 0], ["Fe", "4e", 0, 0.307, 0.25], ["Fe", "4e", 0, 0.6895, 0.25], ["Fe", "8f", 0.2468, 0.4501, 0.078], ["P", "4e", 0, 0.2184, 0.25], ["P", "4e", 0, 0.7784, 0.25], ["P", "8f", 0.1463, 0.3511, 0.002], ["P", "8f", 0.2472, 0.4696, 0.3765], ["O", "8f", 0.0043, 0.347, 0.1148], ["O", "8f", 0.013, 0.3529, 0.8826], ["O", "8f", 0.0373, 0.2547, 0.8592], ["O", "8f", 0.0381, 0.2517, 0.1413], ["O", "8f", 0.0552, 0.055, 0.5934], ["O", "8f", 0.0643, 0.4437, 0.4277], ["O", "8f", 0.1881, 0.1941, 0.7246], ["O", "8f", 0.1885, 0.809, 0.7775], ["O", "8f", 0.2066, 0.1874, 0.0024], ["O", "8f", 0.2278, 0.1076, 0.9901], ["O", "8f", 0.2259, 0.4782, 0.2351], ["O", "8f", 0.2489, 0.4848, 0.9336]], "relaxed_in": "r²SCAN+U (U = 2.5 eV on Fe)", "starting_structure": "a measured one from the Crystallography Open Database"}, "ground_state": {"method": "r²SCAN+U", "program": "dft", "energy_above_hull_meV_per_atom": 0, "magnetic_order": "antiferromagnetic"}, "notes_on_the_results": {"notes": ["They are fitted to E = −Σ J e·e over pairs of unit vectors, so a positive J favours parallel spins. There are 26 couplings, out to 7.4 Å, which take in those of longer bonds. Of the couplings, 5 are too small to tell from none, and taken as none. The fit misses the energies by 0.02 meV per spin, where those energies span 30 meV per spin.", "All of one atom's couplings add up to: Fe1 +24.8, Fe2 +15.7, Fe3 +15.9, Fe4 +23.5 meV. In such a sum each counts as positive where it favours this order. In the model, parallel spins lie 30 meV per spin above this order, with the structure held.", "Cooled in UppASD, the model ends in a spiral or canted state, 1.3 meV per spin below this order. That gain is 11.3% of the cooled state's energy. In that state the Fe1–Fe2 pairs at 3.60 Å that are parallel in this order have a mean cosine of −0.67, and the Fe1–Fe3 pairs at 3.65 Å that are parallel in this order have a mean cosine of −0.71.", "In a classical Monte Carlo (UppASD) the cooled state orders at 44 K, against 95 K in mean field. Since that state isn't the collinear order that was calculated, neither of its temperatures is given as a value. Many other orders have almost the same energy, and the order in which the simulated sample began may only be frozen in, so the Monte Carlo's figure is an upper bound.", "The remaining notes are on the crystal's structure and ground state.", "A non-collinear magnetic order, of which none was calculated, is likely to be lower."]}, "run_times": {"this_property": ["r²SCAN+U single point, 42 runs (spin-polarised): from 18 s (76 atoms, 10 k-points) to 5.7 min (152 atoms, 8 k-points) on 16 vCPUs, summing to 81 min.", "UppASD, classical Heisenberg Monte Carlo temperature scan with the model's ground state (20 spins and 128 couplings per cell, supercells of some thousands of spins): 27 s on 16 vCPUs (AMD EPYC).", "Together these used 22 vCPU-hours."]}}